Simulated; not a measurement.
{"series": "Core levels after adsorption of H2S on hydroxylated HfO₂", "what_changes": "its form and face", "about": "These values are gathered from the members' own records, and the series may have further members that aren't given here. A pair of members is compared in the methods that have both. The methods disagree on it if two put it in opposite orders, each by more than any stated margin, and it's otherwise too close to tell if one is within that margin. Signs are counted likewise. A percentage is null where the mean size is within the margin. Agreement between methods doesn't show that they're right.", "quantities": [{"quantity": "S 2p3/2 binding energy from the clean face's vacuum level, in eV", "methods_and_checks": ["Plane-wave PAW DFT in VASP 6.6.1, as the difference of total energies with and without a core hole, corrected on a surface for the hole's periodic images. Each functional takes the same structure, which r²SCAN+rVV10 in our DFT code relaxed, mostly from a learned potential's proposal. Each element's binding energies are tied to one measured line, so the functionals' agreement on their size shows little, and it's their changes between members that test them. The runs have a frozen core, and on our test molecules r²SCAN's 2p shifts of Al, Si, P and S were on average 6 to 7% larger than all-electron PySCF's, by up to 0.6 eV, and some metals' were off by as large a share or more. A small shift whose initial- and final-state parts nearly cancel can be off by a larger one. A member with unlike atoms of an element gives the sort that its note names. Unless the quantity names an element, that atom can be of another element from one member to the next, as the one that binds comes first. Outside metals each face has its own zero, its vacuum level, so a change of binding energy between faces includes that of their potentials, and spectra wouldn't show it as it stands. Members can differ in their site and coverage, and their own records have the known errors."], "members": [{"member": "hydroxylated monoclinic HfO₂(-111), with 2.3 terminal OH and 2.3 bridging OH per nm²", "note": "2p3/2 of S in H2S, bonded to 2 H, and to Hf of the surface; its sort is unchecked against measurements", "r²SCAN": 168.4, "HSE06": 168.46, "PBEsol": 168.34}, {"member": "hydroxylated monoclinic HfO₂(001), with 7.6 bridging OH per nm²", "note": "2p3/2 of S in H2S, bonded to 2 H, and to Hf of the surface; its sort is unchecked against measurements", "r²SCAN": 168.82, "HSE06": 168.89, "PBEsol": 168.72}, {"member": "amorphous HfO₂ with 6.7 OH per nm²", "note": "2p3/2 of S in H2S, bonded to 2 H, and to Hf of the surface; its sort is unchecked against measurements", "r²SCAN": 168.8, "HSE06": 168.86, "PBEsol": 168.66}], "agreement": {"margin": 0.1, "all methods": {"on_each_member's_sign": {"agree": 3, "disagree": 0}, "on_each_pair's_order": {"agree": 2, "disagree": 0, "too_close_to_tell": 1}}, "HSE06 against r²SCAN": {"on_each_member's_sign": {"agree": 3, "disagree": 0}, "on_each_pair's_order": {"agree": 2, "disagree": 0, "too_close_to_tell": 1}, "mean_difference": 0.0633, "mean_absolute_difference_as_percent_of_the_mean_size": 0.0, "mean_absolute_difference_in_changes_between_members_as_percent_of_their_mean_size": 2.4}, "PBEsol against r²SCAN": {"on_each_member's_sign": {"agree": 3, "disagree": 0}, "on_each_pair's_order": {"agree": 2, "disagree": 0, "too_close_to_tell": 1}, "mean_difference": -0.1, "mean_absolute_difference_as_percent_of_the_mean_size": 0.1, "mean_absolute_difference_in_changes_between_members_as_percent_of_their_mean_size": 19.0}}}, {"quantity": "shift from free H2S's S bonded to 2 H, in eV", "methods_and_checks": ["Plane-wave PAW DFT in VASP 6.6.1, as the difference of total energies with and without a core hole, corrected on a surface for the hole's periodic images. Each functional takes the same structure, which r²SCAN+rVV10 in our DFT code relaxed, mostly from a learned potential's proposal. Each element's binding energies are tied to one measured line, so the functionals' agreement on their size shows little, and it's their changes between members that test them. The runs have a frozen core, and on our test molecules r²SCAN's 2p shifts of Al, Si, P and S were on average 6 to 7% larger than all-electron PySCF's, by up to 0.6 eV, and some metals' were off by as large a share or more. A small shift whose initial- and final-state parts nearly cancel can be off by a larger one. A member with unlike atoms of an element gives the sort that its note names. Unless the quantity names an element, that atom can be of another element from one member to the next, as the one that binds comes first. Outside metals each face has its own zero, its vacuum level, so a change of binding energy between faces includes that of their potentials, and spectra wouldn't show it as it stands. Members can differ in their site and coverage, and their own records have the known errors."], "members": [{"member": "hydroxylated monoclinic HfO₂(-111), with 2.3 terminal OH and 2.3 bridging OH per nm²", "note": "2p3/2 of S in H2S, bonded to 2 H, and to Hf of the surface; counted from free H2S's S bonded to 2 H; its sort is unchecked against measurements", "r²SCAN": -1.8, "HSE06": -1.74, "PBEsol": -1.86}, {"member": "hydroxylated monoclinic HfO₂(001), with 7.6 bridging OH per nm²", "note": "2p3/2 of S in H2S, bonded to 2 H, and to Hf of the surface; counted from free H2S's S bonded to 2 H; its sort is unchecked against measurements", "r²SCAN": -1.38, "HSE06": -1.31, "PBEsol": -1.48}, {"member": "amorphous HfO₂ with 6.7 OH per nm²", "note": "2p3/2 of S in H2S, bonded to 2 H, and to Hf of the surface; counted from free H2S's S bonded to 2 H; its sort is unchecked against measurements", "r²SCAN": -1.4, "HSE06": -1.34, "PBEsol": -1.54}], "agreement": {"margin": 0.1, "all methods": {"on_each_member's_sign": {"agree": 3, "disagree": 0}, "on_each_pair's_order": {"agree": 2, "disagree": 0, "too_close_to_tell": 1}}, "HSE06 against r²SCAN": {"on_each_member's_sign": {"agree": 3, "disagree": 0}, "on_each_pair's_order": {"agree": 2, "disagree": 0, "too_close_to_tell": 1}, "mean_difference": 0.0633, "mean_absolute_difference_as_percent_of_the_mean_size": 4.1, "mean_absolute_difference_in_changes_between_members_as_percent_of_their_mean_size": 2.4}, "PBEsol against r²SCAN": {"on_each_member's_sign": {"agree": 3, "disagree": 0}, "on_each_pair's_order": {"agree": 2, "disagree": 0, "too_close_to_tell": 1}, "mean_difference": -0.1, "mean_absolute_difference_as_percent_of_the_mean_size": 6.6, "mean_absolute_difference_in_changes_between_members_as_percent_of_their_mean_size": 19.0}}}, {"quantity": "shift from the substrate's own line, of a surface atom that the species has changed, in eV", "methods_and_checks": ["Plane-wave PAW DFT in VASP 6.6.1, as the difference of total energies with and without a core hole, corrected on a surface for the hole's periodic images. Each functional takes the same structure, which r²SCAN+rVV10 in our DFT code relaxed, mostly from a learned potential's proposal. Each element's binding energies are tied to one measured line, so the functionals' agreement on their size shows little, and it's their changes between members that test them. The runs have a frozen core, and on our test molecules r²SCAN's 2p shifts of Al, Si, P and S were on average 6 to 7% larger than all-electron PySCF's, by up to 0.6 eV, and some metals' were off by as large a share or more. A small shift whose initial- and final-state parts nearly cancel can be off by a larger one. A member with unlike atoms of an element gives the sort that its note names. Unless the quantity names an element, that atom can be of another element from one member to the next, as the one that binds comes first. Outside metals each face has its own zero, its vacuum level, so a change of binding energy between faces includes that of their potentials, and spectra wouldn't show it as it stands. Members can differ in their site and coverage, and their own records have the known errors."], "members": [{"member": "hydroxylated monoclinic HfO₂(-111), with 2.3 terminal OH and 2.3 bridging OH per nm²", "note": "4f7/2 of surface Hf bonded to 6 O, and to S of the species; its sort is unchecked against measurements", "r²SCAN": 0.11, "HSE06": 0.12, "PBEsol": 0.1}, {"member": "hydroxylated monoclinic HfO₂(001), with 7.6 bridging OH per nm²", "note": "4f7/2 of surface Hf bonded to 6 O, and to S of the species; its sort is unchecked against measurements", "r²SCAN": -0.01, "HSE06": -0.01, "PBEsol": -0.01}, {"member": "amorphous HfO₂ with 6.7 OH per nm²", "note": "4f7/2 of surface Hf bonded to 6 O, and to S of the species; its sort is unchecked against measurements", "r²SCAN": 0.25, "HSE06": 0.27, "PBEsol": 0.23}], "agreement": {"margin": 0.1, "all methods": {"on_each_member's_sign": {"agree": 1, "disagree": 0, "too_close_to_tell": 2}, "on_each_pair's_order": {"agree": 3, "disagree": 0}}, "HSE06 against r²SCAN": {"on_each_member's_sign": {"agree": 2, "disagree": 0, "too_close_to_tell": 1}, "on_each_pair's_order": {"agree": 3, "disagree": 0}, "mean_difference": 0.01, "mean_absolute_difference_as_percent_of_the_mean_size": 8.1, "mean_absolute_difference_in_changes_between_members_as_percent_of_their_mean_size": 7.7}, "PBEsol against r²SCAN": {"on_each_member's_sign": {"agree": 1, "disagree": 0, "too_close_to_tell": 2}, "on_each_pair's_order": {"agree": 3, "disagree": 0}, "mean_difference": -0.01, "mean_absolute_difference_as_percent_of_the_mean_size": 8.1, "mean_absolute_difference_in_changes_between_members_as_percent_of_their_mean_size": 7.7}}}]}